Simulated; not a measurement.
{"formula": "C5H8N4O6", "space_group": "P-1", "property": "relaxed structure and formation energy", "method": {"name": "r²SCAN+rVV10", "program": "dft", "known_error": "On molecular and organic crystals with hydrogen in our tests, none with a Hubbard U, it put 14 formation energies 0.1 eV per atom below their measured enthalpies, and made volumes 5% too small, on average. Its competing phases and elements may have used any of our builds. Put on one zero, their energies agreed within 0.13 meV per atom in nine of ten, but about one magnetic run in fifty ended in another state."}, "notes": ["The hull is built from a list of measured and predicted phases of these elements, in the same method. Most of those were relaxed by a learned potential and then loosely by DFT, which in a few left the potential's cell as it was.", "The formation energy leaves out zero-point energy, which matters with so much hydrogen, and in our tests those of compounds rich in N–H bonds lay 0.06 to 0.19 eV per atom below their measured enthalpies.", "The cohesive energy is relative to free atoms, and not to free molecules.", "An organic compound can lie far above the hull and still keep, since its bonds change only over high barriers.", "The groups are judged by their atoms' distances, and leave out bonds to metals.", "A label such as C1 counts that element's sites, in the structure's order.", "The formation energy is relative to graphite, H₂ molecules, O₂ molecules and N₂ molecules.", "Our list of phases has no other structure of this formula, so none was compared.", "In a crystal of molecules, the gap in r²SCAN+rVV10 was typically 35 to 45% narrower than by G₀W₀ in our tests."], "values": {"formation_energy_eV_per_atom": -0.479, "energy_above_hull_meV_per_atom": 311, "cohesive_energy_eV_per_atom": 4.54, "band_gap_eV": 2.34, "gap_is_direct": false, "least_direct_gap_eV": 2.38, "density_g_per_cm3": 1.78, "volume_Å3_per_atom": 8.94, "magnetic_order": "none", "covalent_groups_of_non_metals_per_formula_unit": {"C5H6N3O2": 1, "H2O": 1, "NO3": 1}, "dimensions_of_bonding": 0, "is_polar": false, "nearest_neighbours_Å": {"H–O": 0.98, "H–N": 1.01, "C–H": 1.08, "C–O": 1.23, "O–N": 1.23, "C–N": 1.31}, "neighbours": {"C1": "2 N at 1.31 and 1.36 Å and 1 C at 1.43 Å", "C2": "1 N at 1.32 Å and 2 C at 1.43 and 1.49 Å", "C3": "2 O at 1.23 and 1.30 Å (125° apart) and 1 C at 1.49 Å", "C4 and C5": "1 H at 1.08 Å, 1 N at 1.34 Å and 1 C at 1.38 Å (N–C–C 119 to 121°)", "H1": "1 N at 1.05 Å, facing 1 O at 1.73 Å (N–H···O 172°)", "H2 and H5": "1 N at 1.01 to 1.02 Å, facing 1 O at 1.87 to 1.98 Å (N–H···O 126 to 157°)", "H3": "1 O at 1.04 Å, facing 1 O at 1.48 Å (O–H···O 169°)", "H4": "1 O at 0.98 Å, facing 1 N at 1.81 Å (O–H···N 171°)", "H6 and H8": "1 C at 1.08 Å", "H7": "1 O at 0.98 Å, facing 1 O at 1.75 Å (O–H···O 165°)", "O1, O3 and O4": "1 N at 1.23 to 1.26 Å", "O2": "1 H at 1.04 Å and 1 C at 1.30 Å", "O5": "1 C at 1.23 Å", "O6": "2 H at 0.98 Å (108° apart)", "N1": "3 O (1 at 1.23 and 2 at 1.26 Å)", "N2": "2 H at 1.01 and 1.02 Å (121° apart) and 1 C at 1.31 Å", "N3": "1 H at 1.05 Å and 2 C at 1.34 and 1.36 Å (C–N–C 123°)", "N4": "2 C at 1.32 and 1.34 Å (121° apart)"}, "lowest_mixture_of_other_formulas": [{"formula": "C3H3O3N3", "space_group": "C2/c", "share_of_atoms": 0.522, "formation_energy_eV_per_atom": -0.711, "structure_is_from": "the Materials Project"}, {"formula": "NH4HCO3", "space_group": "Pccn", "share_of_atoms": 0.435, "formation_energy_eV_per_atom": -0.965, "structure_is_from": "the Materials Project"}, {"formula": "C", "share_of_atoms": 0.043}], "energy_above_that_mixture_meV_per_atom": 311}, "measured": ["Measured at 150 K: a = 5.128 Å, b = 7.637 Å, c = 12.157 Å, α = 97.87°, β = 100.59° and γ = 106.19° (Berrah et al., Acta Crystallographica E, 2011; COD 2229019). The relaxed volume is 6.6% smaller. In the measured cell, the relaxed fractional coordinates put every atom but H within 0.17 Å of its measured place, and every H within 0.25 Å. A measured place of H is often rough, above all where it was found with X-rays, which hardly see H and put it too near the atom that it is bonded to.", "Measured: volume 9.57 Å³/atom (150 K, diffraction)."], "structure": {"cell": {"a": 4.993, "b": 7.546, "c": 11.659, "alpha": 97.31, "beta": 98.15, "gamma": 106.15}, "sites": [["C", "2i", 0.013, 0.1104, 0.2131], ["C", "2i", 0.036, 0.9279, 0.1746], ["C", "2i", 0.1543, 0.1941, 0.9337], ["C", "2i", 0.3946, 0.1482, 0.3695], ["C", "2i", 0.4106, 0.9733, 0.3275], ["H", "2i", 0.189, 0.3451, 0.3446], ["H", "2i", 0.1708, 0.6852, 0.8028], ["H", "2i", 0.2291, 0.4291, 0.0385], ["H", "2i", 0.276, 0.6422, 0.1803], ["H", "2i", 0.3101, 0.8893, 0.9119], ["H", "2i", 0.4335, 0.0835, 0.629], ["H", "2i", 0.5048, 0.5404, 0.2163], ["H", "2i", 0.467, 0.7588, 0.5531], ["O", "2i", 0.0522, 0.2465, 0.5596], ["O", "2i", 0.1195, 0.3588, 0.9555], ["O", "2i", 0.1988, 0.5634, 0.416], ["O", "2i", 0.2176, 0.4996, 0.6921], ["O", "2i", 0.3223, 0.1378, 0.9955], ["O", "2i", 0.3289, 0.5268, 0.1625], ["N", "2i", 0.0244, 0.3918, 0.6109], ["N", "2i", 0.1702, 0.8156, 0.8385], ["N", "2i", 0.1984, 0.2115, 0.312], ["N", "2i", 0.2306, 0.867, 0.2313]], "relaxed_in": "r²SCAN+rVV10", "before_relaxation": {"source": "a measured one from the Crystallography Open Database", "space_group": "P-1", "cell": {"a": 5.128, "b": 7.637, "c": 12.157, "alpha": 97.87, "beta": 100.59, "gamma": 106.19}, "sites": [["C", "2i", 0.0053, 0.1107, 0.2172], ["C", "2i", 0.0373, 0.9334, 0.1759], ["C", "2i", 0.1464, 0.1854, 0.9356], ["C", "2i", 0.3826, 0.1484, 0.374], ["C", "2i", 0.4034, 0.9794, 0.3305], ["H", "2i", 0.1719, 0.3181, 0.346], ["H", "2i", 0.1863, 0.7095, 0.802], ["H", "2i", 0.1996, 0.4023, 0.0241], ["H", "2i", 0.293, 0.637, 0.171], ["H", "2i", 0.2981, 0.8812, 0.8979], ["H", "2i", 0.458, 0.0646, 0.6298], ["H", "2i", 0.479, 0.543, 0.204], ["H", "2i", 0.4942, 0.7782, 0.5566], ["O", "2i", 0.0586, 0.2499, 0.5649], ["O", "2i", 0.1008, 0.3441, 0.9594], ["O", "2i", 0.185, 0.5623, 0.4124], ["O", "2i", 0.236, 0.5084, 0.6904], ["O", "2i", 0.3127, 0.1316, 0.9957], ["O", "2i", 0.3473, 0.5397, 0.1553], ["N", "2i", 0.0367, 0.3958, 0.6135], ["N", "2i", 0.1802, 0.8189, 0.8331], ["N", "2i", 0.185, 0.2096, 0.3171], ["N", "2i", 0.2294, 0.8739, 0.2317]]}}, "notes_on_the_results": {"notes": ["DFT reaches this structure both by itself and after a learned potential has taken the relaxation's first steps. No distortion of lower symmetry was looked for, except any that an order of spins or orbitals brings, so the crystal may be unstable against one.", "Its volume ends 7% smaller than in the measured structure from which it began. The calculation leaves out thermal and zero-point expansion.", "The strongest bonds, judged by their lengths, form separate C₅H₆O₂N₃, NO₃ and H₂O groups, and the shortest contact between those is H–O at 1.48 Å. Between atoms other than H it is O–O at 2.51 Å.", "The relaxed crystal is itself among the listed phases, and the Materials Project or the COD lists a sample in its space group.", "No moments survive from a start with parallel spins.", "The band gap is indirect, from the zone-boundary point k = (0, 0.5, −0.5) to the zone-boundary point k = (0, 0, 0.5). The least direct gap lies at a point near k = (0.01, −0.21, 0.49). Here k is in the reciprocal axes of the conventional cell."]}, "run_times": {"relaxation_and_ground_state": ["The learned potential PET-MAD, first guess at the structure, which DFT may not use (46 atoms): 33 s on 4 vCPUs (AMD EPYC).", "r²SCAN+rVV10 single point, 2 runs (46 atoms, 24 k-points, spin-polarised): 11 s each on 16 vCPUs (AMD EPYC).", "r²SCAN+rVV10 relaxation, 4 runs (46 atoms): from 9 s (24 k-points, 2 steps) to 25 s (24 k-points, 14 steps) on 16 vCPUs (AMD EPYC), summing to 79 s.", "r²SCAN+rVV10 single point with band energies, 2 runs (46 atoms, 24 k-points): 9 s (bands at 29 k-points) and 19 s (bands at 100 k-points) on 16 vCPUs (AMD EPYC).", "Together these used 37 vCPU-minutes."]}}